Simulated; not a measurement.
{"formula": "Na4PmTb3Te8", "space_group": "R-3m", "property": "band gap", "method": {"name": "HSE06, without phonons or spin–orbit coupling, but for the values that name the coupling", "program": "our DFT code", "known_error": "In our tests on six semiconductors with 4f electrons in the core, HSE06's gap was narrower than the measured one, mostly an edge of absorption, by 0.35 eV on average and by up to 0.6."}, "notes": ["Whether the gap is direct is left open, since the calculated cell is nearly 4 copies of a smaller one, whose bands it folds together.", "Real 4f levels can lie within the gap, and absorb light below it.", "The remaining notes are on the crystal's structure and ground state.", "Pm and Tb are calculated as trivalent, with their 4f electrons held in the core, so those moments and levels are left out. Their PAW files are pslibrary's, regenerated with an added f projector that was set by agreement with VASP.", "The ground state's values with spin–orbit coupling are our DFT code's without it, plus the changes that VASP finds in r²SCAN, since our DFT code can't add it with our PAW files that hold 4f electrons in the core."], "caution": "The crystal's structure or ground state is in some doubt; see the notes after the results.", "values": {"band_gap_eV": 1.73, "gap_type": null, "least_direct_gap_eV": null, "band_gap_with_spin_orbit_eV": 1.43}, "structure": {"cell": {"a": 8.85, "c": 22.287}, "sites": [["Na", "3a", 0, 0, 0], ["Na", "9e", 0.5, 0, 0], ["Pm", "3b", 0, 0, 0.5], ["Tb", "9d", 0.5, 0, 0.5], ["Te", "6c", 0, 0, 0.2452], ["Te", "18h", 0.1644, 0.8356, 0.0873]], "relaxed_in": "r²SCAN+rVV10", "starting_structure": "a calculated one from the Alexandria database"}, "ground_state": {"method": "r²SCAN+rVV10", "program": "our DFT code", "energy_above_hull_meV_per_atom": 1, "band_gap_eV": 1.4, "band_gap_with_spin_orbit_eV": 1.09, "magnetic_order_without_4f_moments": "none"}, "notes_on_the_results": {"notes": ["The gap with spin–orbit coupling is HSE06's, less the 0.30 eV that the coupling takes from the gap in VASP's r²SCAN on this structure. That is only an estimate, and may be too wide, since VASP's band edges weren't searched for. The coupling can't be added in our DFT code, since our PAW files with 4f electrons in the core are only scalar-relativistic.", "The remaining notes are on the crystal's structure and ground state.", "The ground state's band edges weren't searched for again with spin–orbit coupling, so its gap with that may be too wide."]}, "run_times": {"this_property": ["Our DFT code, HSE06 single point with band energies (16 atoms, 3×3×3 k-mesh, bands at 2 k-points): 3.6 min on 16 vCPUs (Intel Xeon)."]}}